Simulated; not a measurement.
{"formula": "ZrNb2Rh5", "space_group": "Pbam", "property": "Bader charges", "method": {"name": "r²SCAN, with Bader's analysis of the density", "program": "our DFT code", "known_error": "In our tests on over 100 crystals, our DFT code's and VASP's mean charges of an element differed by 0.01 e in the median, and by about 0.3 e at most, in perchlorates, where our DFT code's match a calculation with all the electrons."}, "notes": ["Sites are numbered by element in the order of the structure's list, and are given only where an element's atoms differ by 0.05 e or more.", "A Bader charge is not an oxidation state: in a salt it's usually smaller, and in an alloy it also counts how the atoms share the space.", "Our own script averages the atoms' charges, and gives any maximum of the density on a bond between two like atoms of a non-metal or metalloid to those atoms.", "Electrons between the atoms, as in an electride, count as an atom's unless the density has a maximum there."], "values": {"mean_charges_e": {"Zr": 1.65, "Nb": 1.32, "Rh": -0.86}, "charges_of_unlike_sites_e": {"Rh1": -0.91, "Rh2": -0.76, "Rh3": -0.93}, "mean_basin_volumes_Å3": {"Zr": 12.4, "Nb": 13.2, "Rh": 17.4}}, "structure": {"cell": {"a": 5.587, "b": 11.143, "c": 4.04}, "sites": [["Zr", "2a", 0, 0, 0], ["Nb", "4h", 0.1807, 0.354, 0.5], ["Rh", "2c", 0, 0.5, 0], ["Rh", "4g", 0.0474, 0.7508, 0], ["Rh", "4h", 0.2182, 0.1184, 0.5]], "relaxed_in": "r²SCAN", "starting_structure": "a calculated one from the Alexandria database"}, "ground_state": {"method": "r²SCAN", "program": "our DFT code", "energy_above_hull_meV_per_atom": 86, "magnetic_order": "none"}, "run_times": {"this_property": ["Our DFT code, r²SCAN single point with Bader charges (16 atoms, 378 k-points): 41 s on 16 vCPUs (Intel Xeon)."]}}